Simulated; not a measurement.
{"formula": "Ti2MoNi", "space_group": "P4/mmm", "property": "orbital make-up of the electronic states", "method": {"name": "r²SCAN, with Löwdin's projections of the states", "program": "our DFT code", "known_error": "In our tests on 61 crystals, our DFT code and VASP agreed within 0.05 eV on a centre and 1 point on a share nine times in ten, but another choice of orbitals often changes a share by 10 to 60% of itself, and typically moves a centre by 0.1 eV, or by 0.3 for an early metal's d and 0.7 for a metal's p."}, "notes": ["Our DFT code projects the states on free atoms' orbitals, made orthogonal by Löwdin's method, and our own script averages over energy, so counts and shares are approximate.", "A shell's centre is the mean energy of the middle 80% of its filled states, over all its element's atoms, and its marks are the means around their 10% and 90% points. Its count includes its share of the bonds, so a formally empty shell has one too.", "Energies are from the Fermi level, and states are counted down to −12 eV, or −17 for Ti 3d and Mo 4d. A shell may have gaps between its marks, so its centre is a mean and needn't be a level. Weight in a distant band can pull a mark far out, and the centre too.", "Densities of states are of both spins, and are converged to about 5%, except beside narrow peaks and in dips. Those at the Fermi level are averaged over about 0.1 eV, so beside a steep edge they take in its tail.", "The rest of the states lies in shells that aren't named, such as most elements' outer s, or in no orbital, as between the atoms. Most metals' empty p shells aren't projected on, so their neighbours' counts and shares take in part of that weight."], "structure": {"cell": {"a": 3.111, "c": 6.025}, "sites": [["Ti", "2g", 0, 0, 0.2521], ["Mo", "1c", 0.5, 0.5, 0], ["Ni", "1d", 0.5, 0.5, 0.5]], "relaxed_in": "r²SCAN", "starting_structure": "a calculated one from the Open Quantum Materials Database"}, "values": {"filled_shells": {"Ti 3d": {"electrons_per_atom": 2.9, "centre_eV": -1.86, "lower_mark_eV": -3.6, "upper_mark_eV": -0.4}, "Mo 4d": {"electrons_per_atom": 5.5, "centre_eV": -1.91, "lower_mark_eV": -3.6, "upper_mark_eV": -0.5}, "Ni 3d": {"electrons_per_atom": 8.8, "centre_eV": -2.3, "lower_mark_eV": -3.3, "upper_mark_eV": -1.1}}, "states_at_the_fermi_level_per_eV_per_atom": 0.87, "mean_states_per_eV_per_atom_in_ranges_from_the_fermi_level": {"−1.5 to 0 eV": 1.16, "−0.3 to 0 eV": 0.84, "0 to 0.3 eV": 0.83, "0 to 1.5 eV": 0.85}, "shares_at_the_fermi_level_percent": {"Ti 3d": 46, "Mo 4d": 27, "Ni 3d": 12, "the rest": 15}, "states_at_the_fermi_level_per_eV_per_atom_of_its_element": {"Ti 3d": 0.8, "Mo 4d": 0.93, "Ni 3d": 0.43}}, "ground_state": {"method": "r²SCAN", "program": "our DFT code", "energy_above_hull_meV_per_atom": 21, "magnetic_order": "none"}, "notes_on_the_results": {"notes": ["Within 1.5 eV of the Fermi level the density of states, per eV and atom and averaged over about 0.1 eV, is highest (1.52) at −1.45 eV. Within 1.5 eV of the Fermi level it is lowest (0.45) at +1.15 eV.", "The remaining notes are on the crystal's structure and ground state.", "The crystal lies 21 meV per atom above another structure of this formula, one from the Materials Project in space group Fm-3m."]}, "run_times": {"this_property": ["Our DFT code, r²SCAN single point with density of states (4 atoms, 726 k-points, 4,851-point k-mesh for the density of states): 34 s on 4 vCPUs (Intel Xeon)."]}}